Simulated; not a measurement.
{"kind": "the pinning of a ferroelectric domain wall by a point defect", "material": "ZrO₂", "phase": "the polar orthorhombic phase (Pca2₁), with its long axis a, its polar and spacer layers of oxygen stacked along b, and its polar axis c. Its non-polar parent is taken as the cubic fluorite", "condition": "on its own relaxed lattice", "wall": "180° wall on (010), with the tetragonal pattern reversed and the polar layers in register, which is locally Pbca", "domains": "B is A under the operation (a,b,−c) about a cation's site of the cubic fluorite. The tetragonal pattern is the oxygen columns' alternating shift along a.", "route": "As the wall moves, the threefold oxygens pass through the cations' plane, into the next tetrahedron along c. A layer that is half switched shears towards the monoclinic phase, and isn't counted as a form of this wall.", "defect": "Ce in place of Zr, neutral", "site": "at (0, 0, 0) of the non-polar parent's cell", "method": "Plane-wave PAW DFT at 0 K, with no applied field and no zero-point energy, in our DFT code, whose builds are named with the runs below. The main method is r²SCAN+rVV10, on whose forces the structures were relaxed. The periodic cell has 168 sites and two walls, and is 35 Å long. Its vectors are held at the clean cell's, midway through a step. The defect repeats every 7.3 Å along the wall, one to 54 Å², and every energy is for that area. One wall was put at 4 places, 5.1 Å apart. At each, the defect began on its own site, wherever the switching had carried that, and its diffusion wasn't searched. Deep in a domain the defect lies 11.4 Å or more from either wall. Each time DFT relaxed it, the learned potential PET-MAD then relaxed 11 shaken copies, and DFT tried the lowest other forms that it found, and those from the wall's other places, if any. PET-MAD also relaxed up to 8 starts each time with one nearby oxygen moved by about 1 Å. DFT tried up to three low forms from those, and any like forms from the other places, short of a hop, which lowered none of the structures. A wall's stated distance leaves out any slide or lean of under a fifth of a step. At its lowest place, the host's moves and any empty site count from a clean cell whose wall lies only about there, which can shift them by 0.1 Å or more. A climbing elastic band joins each place to the next. It began on the clean wall's path, and on another too where PET-MAD found a lower one from other orders of the moving rows. The values in r²SCAN, PBEsol, LDA and HSE06 are single points on the main method's structures, stretched to each one's own lattice, which tend to agree better than separate relaxations would. Our DFT code's energies are on a shifted 2×2×1 k-mesh, at a cutoff of 540 eV (510 in HSE06). Its search for lower electronic states was on for each of those points, which were closed shells, without spin.", "numerical_checks": "For 55 cases in AlN, GaN and ZnO, a cell of 1.5 or 2 times the area, with longer columns, changed 54 bindings by 0.012 eV on average (7% of their mean size, and 0.15 eV at most, though some under 0.04 eV rose by half or more), and one by 0.22 eV, or 46% (GaN's N vacancy with a charge of +3, which took another form in the wider cell). But the barrier through the defect, less the clean wall's, fell in 46 of the 47 that have one, on average by about 100% of its mean size, and in nine enough to change its sign. For three defects in PbTiO₃, at 2.25 times the area, those two changes were 27% and 87%. For six at HfO₂'s Pbca wall, at twice the area, they were 7% and 104%, and for a charged vacancy the second changed sign. At another of HfO₂'s (010) walls three bindings fell by 8 to 38%, most for a charged vacancy that had held the wall partway through a step. So barriers, and such bindings, hold only for the cell that is named. Other walls of fluorites, and the niobates, hadn't been compared so. In 16 cases VASP's bindings on the same structures differed by 4% on average. Three times as many shaken copies changed none of 15 defects in AlN, HfO₂ and PbTiO₃ by over 1 meV, but shakes can miss a lower form altogether. Only fluorites can have had such starts, and the method says if they did. ", "series": ["The 180° wall on (010), with the tetragonal pattern reversed and the polar layers in register, which is locally Pbca, moving so that the threefold oxygens pass through the cations' plane, into the next tetrahedron along c, in ZrO₂, on its own relaxed lattice, with a defect at (0, 0, 0) of the non-polar parent's cell, in a supercell of 168 sites, changing the defect", "The 180° wall on (010), with the tetragonal pattern reversed and the polar layers in register, which is locally Pbca, moving so that the threefold oxygens pass through the cations' plane, into the next tetrahedron along c, with Ce in place of a cation, neutral, at (0, 0, 0) of the non-polar parent's cell, in a supercell of 168 sites, changing the crystal"], "lab_check": "No measured wall energy, barrier or binding energy was found for HfO₂ or ZrO₂, so these values are unchecked. Of the first twelve 180° walls calculated in Hf₀.₅Zr₀.₅O₂, the main method's lowest is the one that is locally Pbca, which is the one that has been imaged (PMC8814215). That is a weak test, since earlier calculations agree. A preprint's line scans find more La at two of HfO₂'s walls than in the domains (arXiv:2603.15041), and our mark, set beforehand, was that La paired with a vacancy binds by over 0.05 eV at more than half of the walls. It does so at four of the six that were calculated, one of them by only 0.07 eV, and the other two give no binding, since the vacancy hops. That too is weak, as it tests only a sign, and our rule for telling a hop was settled after those runs.", "frame": "The wall lies in the xy plane, with the domain A above it and B below, and a step moves it upwards, so that B grows. From the non-polar parent, A's cations are shifted against its anions towards +x, and B's towards −x, and at a 90° wall both towards +z as well. A row is a line of atoms along x.", "meanings": "The binding energy is how far the lowest of the wall's places lies below the defect deep in the domain that it prefers. It's about zero or negative for a defect that repels the wall. The highest climb is the largest rise from any place to a later one as the wall passes, where steps beyond those calculated are taken to have the clean barrier.", "binding_energy_eV": {"r²SCAN+rVV10": 0.017, "r²SCAN": 0.017, "PBEsol": 0.014, "LDA": 0.012, "HSE06": 0.013}, "energy_deep_in_B_less_that_deep_in_A_eV": {"r²SCAN+rVV10": 0.0, "r²SCAN": 0.0, "PBEsol": 0.0, "LDA": 0.0, "HSE06": 0.0}, "clean_wall's_barrier_eV": {"r²SCAN+rVV10": 0.656, "r²SCAN": 0.688, "PBEsol": 0.65, "LDA": 0.69, "HSE06": 0.768}, "barrier_of_the_step_through_the_defect_upwards_and_downwards_eV": {"r²SCAN+rVV10": [0.758, 0.712], "r²SCAN": [0.802, 0.762], "PBEsol": [0.755, 0.714], "LDA": [0.784, 0.741], "HSE06": [0.883, 0.847]}, "highest_climb_to_pass_the_defect_upwards_and_downwards_eV": {"r²SCAN+rVV10": [0.758, 0.74], "r²SCAN": [0.802, 0.785], "PBEsol": [0.755, 0.741], "LDA": [0.784, 0.773], "HSE06": [0.883, 0.87]}, "agreement": "Every method puts the defect's binding energy to the wall within 0.02 of zero. The methods agree on the sign of the barrier of the step through the defect, as the mean of its two directions, less the clean wall's, and span 25% of the largest value. The methods agree on the sign of the highest climb to pass the defect, in the harder direction, less the clean wall's barrier, and span 17% of the largest value.", "as_the_wall_passes": {"states": ["defect deep in A", "wall 8.8 Å below the defect", "top of band 1", "wall 3.8 Å below the defect", "top of band 2", "wall 1.2 Å above the defect", "top of band 3", "wall 6.3 Å above the defect", "defect deep in B"], "energies_eV": {"r²SCAN+rVV10": [0.0, -0.003, 0.617, -0.017, 0.741, 0.028, 0.719, 0.008, 0.0], "r²SCAN": [0.0, -0.003, 0.649, -0.017, 0.785, 0.023, 0.747, 0.009, 0.0], "PBEsol": [0.0, -0.003, 0.616, -0.014, 0.741, 0.027, 0.713, 0.008, 0.0], "LDA": [0.0, -0.003, 0.656, -0.012, 0.773, 0.032, 0.761, 0.007, 0.0], "HSE06": [0.0, -0.002, 0.733, -0.013, 0.87, 0.023, 0.827, 0.009, 0.0]}}, "in_r²SCAN+rVV10": {"clean_wall_energy_mJ_per_m2": -23, "single_domain": {"lattice_Å": {"a": 5.271, "b": 5.06, "c": 5.083}, "change_of_polarisation_as_the_wall_passes_by_Berry_phases_µC_per_cm2": 132.8}, "deep_in_A": {"Ce in place of Zr": {"distances_to_the_nearest_counter_ions_Å": [2.13, 2.22, 2.26, 2.28, 2.33, 2.35, 2.36, 3.04], "Bader_charge": 2.41}, "furthest_move_of_a_host_atom": "O, by 0.16 Å"}, "deep_in_B": {"Ce in place of Zr": {"distances_to_the_nearest_counter_ions_Å": [2.13, 2.22, 2.26, 2.28, 2.33, 2.36, 2.36, 3.04], "Bader_charge": 2.41}, "furthest_move_of_a_host_atom": "O, by 0.16 Å"}, "at_the_lowest_of_the_wall's_places": {"Ce in place of Zr": {"distances_to_the_nearest_counter_ions_Å": [2.14, 2.22, 2.26, 2.28, 2.33, 2.35, 2.35, 3.1], "Bader_charge": 2.41}, "furthest_move_of_a_host_atom": "O, by 0.17 Å"}}, "from_the_last_filled_level_to_the_first_empty_one_on_the_k-mesh_deep_in_A_deep_in_B_and_at_the_lowest_place_eV": {"r²SCAN+rVV10": [2.51, 2.51, 2.48], "HSE06": [4.15, 4.15, 4.11], "with_the_walls_and_no_defect": {"r²SCAN+rVV10": 4.53, "HSE06": 5.66}}, "structure_in_r²SCAN+rVV10": {"about": "The atoms within 3.9 Å of the defect at the lowest of the wall's places, in Å from it.", "atoms": ["Ce 0.000 0.000 0.000", "O 0.791 -0.796 -1.821", "O -1.291 -1.406 1.137", "O 0.761 1.905 -0.951", "O -1.987 0.615 -0.930", "O 1.337 1.176 1.507", "O -1.279 1.314 1.473", "O 1.326 -1.576 1.137", "O -1.743 -1.990 -1.611", "O 3.226 0.573 -0.917", "Zr -2.526 2.376 0.074", "Zr 2.594 2.351 0.089", "O 0.651 -3.366 -0.886", "Zr -2.534 -0.278 2.460", "Zr 2.582 -0.282 2.447", "Zr 0.026 -2.618 2.469", "O 0.722 -0.810 3.437", "Zr 0.041 2.687 2.431", "Zr -2.489 -0.301 -2.680", "Zr 0.085 -2.590 -2.686", "Zr 2.656 -0.301 -2.677", "Zr 0.074 2.704 -2.679", "Zr -2.489 -2.920 0.089", "Zr 2.556 -2.896 0.074"]}, "run_times": ["r²SCAN+rVV10 relaxation of the unit cell in our DFT code, with starts or steps proposed by the learned potential PET-MAD, and its Berry phases (12 atoms): 42 s on 8 vCPUs (AMD EPYC).", "r²SCAN+rVV10 relaxations and elastic bands of a clean wall in our DFT code, with starts or steps proposed by the learned potential PET-MAD and a rough term for long-range fields (84 atoms): 971 s on 16 vCPUs (AMD EPYC).", "r²SCAN+rVV10 single points in our DFT code, with a search for lower electronic states, 3 runs (84 to 168 atoms): 196 to 1,540 s each on 16 vCPUs (AMD EPYC).", "r²SCAN+rVV10 relaxations and elastic bands of the clean wall in the defect's cell, in our DFT code, with starts or steps proposed by the learned potential PET-MAD (168 atoms): 1,750 s on 16 vCPUs (AMD EPYC).", "r²SCAN+rVV10 relaxations of the defect with the wall at one place, in our DFT code, with starts or steps proposed by the learned potential PET-MAD, 6 runs (168 atoms): 171 to 456 s each on 16 vCPUs (Intel Xeon).", "r²SCAN+rVV10 relaxations in our DFT code, where the defect's forms at the wall's places differed, from each other's: 5 s on 16 vCPUs (AMD EPYC).", "a search by the learned potential PET-MAD for forms of the defect with one anion moved far, and r²SCAN+rVV10 relaxations in our DFT code of any low ones, 6 runs: 66 to 155 s each on 16 vCPUs (Intel Xeon).", "r²SCAN+rVV10 elastic bands of one step of the wall, in our DFT code, with starts or steps proposed by the learned potential PET-MAD, 3 runs (168 atoms): 688 to 2,359 s each on 16 vCPUs (AMD EPYC).", "r²SCAN relaxation of the unit cell in our DFT code, with starts or steps proposed by the learned potential PET-MAD, and its Berry phases (12 atoms): 49 s on 8 vCPUs (AMD EPYC).", "r²SCAN single points in our DFT code, with a search for lower electronic states, 2 runs (168 atoms): 416 to 2,042 s each on 16 vCPUs (AMD EPYC, Intel Xeon).", "PBEsol relaxation of the unit cell in our DFT code, with starts or steps proposed by the learned potential PET-MAD, and its Berry phases (12 atoms): 51 s on 8 vCPUs (AMD EPYC).", "PBEsol single points in our DFT code, with a search for lower electronic states, 2 runs (168 atoms): 216 to 902 s each on 16 vCPUs (AMD EPYC, Intel Xeon).", "LDA relaxation of the unit cell in our DFT code, with starts or steps proposed by the learned potential PET-MAD, and its Berry phases (12 atoms): 42 s on 8 vCPUs (AMD EPYC).", "LDA single points in our DFT code, with a search for lower electronic states, 2 runs (168 atoms): 222 to 1,326 s each on 16 vCPUs (AMD EPYC, Intel Xeon).", "HSE06 relaxation of the unit cell in our DFT code, with starts or steps proposed by the learned potential PET-MAD (12 atoms): 51 s on 8 vCPUs (AMD EPYC).", "HSE06 single points in our DFT code, with a search for lower electronic states (168 atoms): 2,705 s on 16 vCPUs (AMD EPYC).", "HSE06 single points in our DFT code, with a search for lower electronic states (168 atoms): 194 s on one H100."]}